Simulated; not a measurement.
{"what": "the F 1s, Si 2p and O 1s XPS lines at a defect", "defect": "a dangling bond on Si, backed by two O and one Si", "passivant": "F", "place": "1.4 Å into the amorphous SiO₂ from interface 1, Si(110) under SiO₂", "stack": "SiO₂ on Si(110)", "series": ["XPS lines: one dangling bond's passivants (at H123, a dangling bond on Si, backed by two O and one Si) in a stack of SiO₂ on Si(110), by the passivant", "XPS lines: F on the dangling bonds in a stack of SiO₂ on Si(110)", "XPS lines: F, at the dangling bond that H123 leaves in a stack of SiO₂ on Si(110), and in stacks of the same bonding, by the channel's share of Ge"], "model": "The clean cell has 231 atoms and is 10.9 × 11.5 Å in the plane. It repeats 19 Å of Si and 12 Å of amorphous SiO₂, with no vacuum. In the plane the Si has r²SCAN's lattice constant (a = 5.444 Å). The film is one small, fully bonded network of about 2.3 g/cm³, which stands in for the glass. The channel's atoms with one, two and three bonds to O number 10, 1 and 0 at interface 1, and 10, 0 and 0 at interface 2. The cell is one of 48 networks that were annealed by switching bonds under a model of springs, with six H atoms on chosen sorts of site. The learned potential PET-MAD relaxed the lowest, and r²SCAN chose among eight for a low energy, a clean gap, a small field in the channel and a usual density. The cell was aged until 47 anneals and pushes with PET-MAD proposed nothing that r²SCAN put 0.01 eV lower. r²SCAN then relaxed its atoms and its period. A real interface has many local structures, and this is only one.", "method": "XPS binding energies by ΔSCF in VASP 6.6.1, with plane waves to 420 eV and PAW potentials, in the screened hybrid HSE06, the meta-GGA r²SCAN and the GGA PBEsol, each self-consistent. A binding energy is the total energy with one core electron taken from one atom, less the ground state's, with the atoms held. The valence electrons relax about the hole. The hole is spherical and has no spin, and the other core electrons are frozen, so there are no multiplets, spin–orbit splittings, satellites or widths. The structures were relaxed beforehand in our DFT code's HSE06. The runs have the one k-point (¼, ¼, ¼). The electron leaves the cell, and the hole's periodic images are removed by this study's own solution of Komsa and Pasquarello's model, with the layers' calculated optical permittivities. That leaves a lone hole at its nearest interface, with the thick layer on each side going on for ever, and with any layer of under 8.5 Å between them as it is. No layer has free carriers. The defect has the lowest form that a search found near its site, from starts that were built by rule or proposed by learned potentials. It's named as it was built, and its bonds show what it became. Only a few of the added and near atoms have a hole. Most near ones were picked for a bond to an added atom or for the largest change of their potential in our DFT code, so they aren't typical. Each charge has the spin that a search for lower electronic states found in our DFT code, and keeps it with the hole. Of the charges that stayed at the defect, those given are up to three that HSE06 has lowest as the Fermi level crosses the gap of Si, with the one at its top, and the neutral one of a bare O vacancy. None under −4 was tried, and those over +4 only for some impurities and added protons. The defect's own images are removed by that model too, with static permittivities, and its cell is lined up with the clean stack at the far atoms. The PAW files are F, H, O and Si_GW. VASP's warning from BRMIX comes once, as a charged cell's run starts from neutral atoms' densities, and is harmless there. Where mixing didn't settle, a run went on by direct minimisation, and any error from FEXCP is that first try's.", "known_errors": "Against measurements, this study's HSE06 values (r²SCAN's at metals) were off on average by 0.32 eV (28.4%) in 55 shifts of atoms at interfaces or defects (with the right sign in 50 of the 51 of 0.3 eV or more), 0.33 eV (12.1%) in 16 shifts between layers (with the right sign in 16 of the 16 of 0.3 eV or more) and 0.42 eV (42% of a typical shift of 1 eV) in 38 lines counted from another element's or from a metal's Fermi level. Our marks are 25% with nine right signs in ten for each of the first two groups, and 0.5 eV for the third. By those, the first misses. Without GeO₂'s values, whose miss led us to change Ge's PAW file, the first group was 0.29 eV (26.6%) off, and the first misses. 49 more measured values have no calculated one. A measured peak's assignment to a bonding is itself often inferred, and some were measured on another shell, as Ga's and Ge's 3d. Of the shifts in the first two groups, Si's 36 were 0.20 eV (10.8%) off; O's 12 were 0.50 eV (32.1%) off. As a test of the frozen core, HSE06's shifts between gas molecules were set against all-electron ΔSCF in PySCF: F 1s was, on average over 9 shifts, 0.05 eV (3%) off, mostly too large; Si 2p was, on average over 5 shifts, 0.26 eV (12%) too large; O 1s was, on average over 15 shifts, 0.02 eV (1%) off. In r²SCAN, a cell of twice the area moved six shifts in three clean stacks by up to 0.04 eV (4% of a shift of 1 eV), and a 4 × 4 mesh of k-points by up to 0.01. A shift between two layers includes this model's interface dipole. Its error can only be judged from the band offsets, which have the functional's own error too. In our DFT code's HSE06 its barrier for holes from Si into amorphous SiO₂, as a mean over its interfaces, is 0.91 eV (20%) under the median of 4 laboratories' measurements. Over this study's defects the size checks average 0.02, 0.03 and 0.07 eV at charges 0, ±1 and ±2 (about 9, 3 and 6% of the initial-state changes), though far-reaching forms have none. At ±3 and ±4, where few have one, the correction for the defect's images averages 0.4 eV (25%). No higher charge has one, so those are the least sure. ", "conventions": "A shift is positive where the binding energy is higher, and counts from a layer's mean line in the clean stack: Si 2p from that of the Si and O 1s from that of the amorphous SiO₂. A mean line is that of the layer's regular inner atoms, with their mean initial state and the mean screening of up to three of them. A shift's initial-state part is that of the core's Kohn–Sham level in the ground state, and its final-state part is the rest, which comes from how the hole is screened. Each binding energy is calculated as a difference from the same line in a gas, and put on an absolute scale by the measured F 1s at 694.23 eV in HF (as given in Huang, J. Chem. Theory Comput., 20, 7990, 2024), Si 2p at 107.3 eV in SiH₄ (as given in Ozaki, arXiv:1607.05544, 2016) and O 1s at 539.9 eV in H₂O (as given in Huang, J. Chem. Theory Comput., 20, 7990, 2024). A shift uses no measured value. The valence edge of Si is its bulk's, at the layer's middle in the clean stack, in each functional's own bands, and a crystal's includes spin–orbit coupling. Its distance from this cell's last filled level is our DFT code's, with r²SCAN's for PBEsol. A measurement from the Fermi level is higher by that level's height over the edge. An IAO charge is an atom's charge in our DFT code's intrinsic atomic orbitals, in HSE06, without the hole. Atoms keep their numbers in the clean stack. A depth counts from the plane that divides two layers, which an interface's own atoms can lie on either side of. Both interfaces are Si(110) under SiO₂. Added atoms follow the last. A change is an atom's binding energy with the defect, less its own in the clean stack. Places in Å count from the defect's centre, with z across the layers.", "mean_lines_of_the_clean_stack": [{"line": "Si 2p", "layer": "Si", "inner_atoms": 72, "of_which_a_hole_counts_in_the_mean": 1, "shift_eV": "the zero", "Si 2p binding energy from the valence edge of Si, eV": {"HSE06": 99.14, "r²SCAN": 99.28, "PBEsol": 99.59}, "standard_deviation_of_their_initial_state_shifts_in_PBEsol_eV": 0.04, "slope_of_the_layer's_initial_state_shifts_along_z_in_PBEsol_eV_per_nm": 0.02, "part of the line that is screening by the other layers, in the continuum model, eV": 0.02}, {"line": "Si 2p", "layer": "amorphous SiO₂", "inner_atoms": 17, "of_which_a_hole_counts_in_the_mean": 3, "shift_eV": {"HSE06": 3.9, "r²SCAN": 4.02, "PBEsol": 3.65}, "Si 2p binding energy from the valence edge of Si, eV": {"HSE06": 103.04, "r²SCAN": 103.3, "PBEsol": 103.24}, "standard_deviation_of_their_initial_state_shifts_in_PBEsol_eV": 0.13, "slope_of_the_layer's_initial_state_shifts_along_z_in_PBEsol_eV_per_nm": 0.04, "part of the line that is screening by the other layers, in the continuum model, eV": -0.26}, {"line": "O 1s", "layer": "amorphous SiO₂", "inner_atoms": 34, "of_which_a_hole_counts_in_the_mean": 3, "shift_eV": "the zero", "O 1s binding energy from the valence edge of Si, eV": {"HSE06": 532.06, "r²SCAN": 532.38, "PBEsol": 532.55}, "standard_deviation_of_their_initial_state_shifts_in_PBEsol_eV": 0.11, "slope_of_the_layer's_initial_state_shifts_along_z_in_PBEsol_eV_per_nm": 0.04, "part of the line that is screening by the other layers, in the continuum model, eV": -0.22}], "the_same_atoms_in_the_clean_stack": [{"atom": "Si122", "place": "1.4 Å into the amorphous SiO₂ from interface 1", "bonds_angstrom": {"H123": 1.473, "O228": 1.619, "O189": 1.627, "Si113": 2.337}, "iao_charge": 1.2, "Si 2p shift, eV": {"HSE06": 1.9, "r²SCAN": 1.99, "PBEsol": 1.74}, "parts_of_PBEsol's_shift_eV": {"initial_state": 0.55, "final_state": 1.19}}, {"atom": "O189", "place": "1.8 Å into the amorphous SiO₂ from interface 1", "bonds_angstrom": {"Si157": 1.613, "Si122": 1.627}, "bond_angles_degrees": [142], "iao_charge": -0.91, "O 1s shift, eV": {"HSE06": -0.63, "r²SCAN": -0.62, "PBEsol": -0.62}, "parts_of_PBEsol's_shift_eV": {"initial_state": -0.01, "final_state": -0.61}}], "with_the_defect": [{"charge": "0", "net_spin_moment_mu_B": 0, "Fermi levels at which our DFT code's HSE06 has it lowest of the charges that stayed at the defect, in eV over the valence edge of Si where that layer comes nearest, in a gap of 1.13 eV": [0.0, 1.13], "place": "1.7 Å into the amorphous SiO₂ from interface 1", "new_bonds_angstrom": {"Si122–F232": 1.59}, "atoms_with_a_hole": [{"atom": "F232", "which": "added", "place": "2.0 Å into the amorphous SiO₂ from interface 1", "bonds_angstrom": {"Si122": 1.588}, "iao_charge": -0.54, "F 1s binding energy from the valence edge of Si, eV": {"HSE06": 685.45, "r²SCAN": 685.82, "PBEsol": 685.9}}, {"atom": "Si122", "which": "bonded to the added F", "place": "1.3 Å into the amorphous SiO₂ from interface 1", "bonds_angstrom": {"F232": 1.588, "O228": 1.605, "O189": 1.615, "Si113": 2.321}, "iao_charge": 1.56, "Si 2p shift, eV": {"HSE06": 2.76, "r²SCAN": 2.82, "PBEsol": 2.51}, "parts_of_PBEsol's_shift_eV": {"initial_state": 1.13, "final_state": 1.38}, "change_eV": {"HSE06": 0.85, "r²SCAN": 0.84, "PBEsol": 0.77}, "parts_of_PBEsol's_change_eV": {"initial_state": 0.58, "final_state": 0.19}}, {"atom": "O189", "which": "2.0 Å from the defect's centre", "place": "1.8 Å into the amorphous SiO₂ from interface 1", "bonds_angstrom": {"Si122": 1.615, "Si157": 1.617}, "bond_angles_degrees": [141], "iao_charge": -0.91, "O 1s shift, eV": {"HSE06": -0.42, "r²SCAN": -0.43, "PBEsol": -0.44}, "parts_of_PBEsol's_shift_eV": {"initial_state": 0.12, "final_state": -0.56}, "change_eV": {"HSE06": 0.21, "r²SCAN": 0.2, "PBEsol": 0.18}, "parts_of_PBEsol's_change_eV": {"initial_state": 0.13, "final_state": 0.05}}], "near_atoms_angstrom": {"Si122": [0.71, -0.03, -0.36], "F232": [-0.71, 0.03, 0.36], "O228": [1.49, 1.29, 0.12], "O189": [1.41, -1.39, 0.17], "Si113": [0.14, 0.0, -2.6], "O202": [-1.34, -1.84, 2.25], "O193": [-2.0, 2.17, -1.27], "O205": [-1.93, -2.47, -1.48], "Si154": [2.15, 2.71, -0.25], "Si118": [-1.11, 2.02, -2.64], "Si157": [2.27, -2.65, -0.38], "Si117": [-1.02, -2.04, -2.79], "O163": [-2.1, 0.89, 2.88], "Si130": [-2.41, -0.71, 2.7], "O175": [-3.53, -0.77, 1.51], "O226": [3.48, -2.05, -1.27], "O207": [-3.85, 1.73, 0.5], "O227": [3.52, 2.37, -1.05], "Si142": [-4.4, 0.21, 0.54]}, "PBEsol's initial-state changes of the near atoms' lines, with no hole, eV": {"Si122 2p": 0.58, "O228 1s": 0.11, "O189 1s": 0.13, "Si113 2p": 0.1, "O202 1s": -0.13, "O193 1s": -0.04, "O205 1s": 0.01, "Si154 2p": 0.05, "Si118 2p": 0.0, "Si157 2p": 0.07, "Si117 2p": 0.03, "O163 1s": -0.1, "Si130 2p": -0.07, "O175 1s": -0.08, "O226 1s": 0.05, "O207 1s": -0.04, "O227 1s": 0.03, "Si142 2p": -0.03}}], "agreement_of_the_functionals_on_the_changes": {"margin": 0.1, "all methods": {"on_each_atom's_sign": {"agree": 2, "disagree": 0}, "on_each_pair's_order": {"agree": 1, "disagree": 0}}, "r²SCAN against HSE06": {"on_each_atom's_sign": {"agree": 2, "disagree": 0}, "on_each_pair's_order": {"agree": 1, "disagree": 0}, "mean_difference": -0.01, "mean_absolute_difference_as_percent_of_the_mean_size": 1.9, "mean_absolute_difference_in_changes_between_atoms_as_percent_of_their_mean_size": 0.0}, "PBEsol against HSE06": {"on_each_atom's_sign": {"agree": 2, "disagree": 0}, "on_each_pair's_order": {"agree": 1, "disagree": 0}, "mean_difference": -0.055, "mean_absolute_difference_as_percent_of_the_mean_size": 10.4, "mean_absolute_difference_in_changes_between_atoms_as_percent_of_their_mean_size": 7.8}}, "median minutes for one hole on 32 CPUs, with each functional starting from the last one's orbitals": {"PBEsol": 3.2, "r²SCAN": 4.2, "HSE06": 14.7}, "run_times": ["single points of the ground state in VASP, in PBEsol, then r²SCAN, then HSE06, 2 runs (231 atoms): 1,252 to 1,434 s each on 32 vCPUs (AMD EPYC).", "single points with a core hole in VASP, in PBEsol, then r²SCAN, then HSE06, 12 runs (231 atoms): 803 to 1,693 s each on 32 vCPUs (AMD EPYC, Intel Xeon)."]}